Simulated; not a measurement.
{"material": "amorphous Si₈₅B₁₅ oxynitride with 85% N", "nominal_atomic_percent": {"B": 6.38, "N": 48.84, "O": 8.62, "Si": 36.16}, "how_its_cells_were_made": "The learned potential PET-MAD-S 1.6 cooled 6 melts of about 100 atoms (starting temperature 4000 to 4300 K) at 110 to 120 K/ps, with its pressure corrected to DFT's, to 45% of their starting temperature, and then to 300 K in a few ps. VASP, in r²SCAN+rVV10 without spin, then relaxed each glass's atoms and volume at 0 K. Springs kept the hot anions from pairing. So fast a quench leaves more disorder than a real glass has, and the composition may really crystallise or unmix.", "cell": "Number 5 of 6. One cell's values scatter about the glass's.", "atoms_in_the_cell": {"B": 6, "N": 50, "O": 8, "Si": 37}, "structure": {"method": "A learned potential's quench, last relaxed in r²SCAN+rVV10 by our DFT code.", "cubic_cell_side_angstrom": 10.363, "positions_angstrom": {"B": [[6.65, 4.07, 8.15], [0.23, 7.02, 5.58], [8.28, 0.17, 8.15], [3.67, 5.82, 8.52], [6.71, 8.71, 7.17], [8.5, 0.02, 0.76]], "N": [[7.22, 4.97, 9.1], [9.79, 0.25, 1.13], [7.27, 10.04, 1.65], [3.37, 2.79, 10.0], [10.02, 6.04, 9.49], [9.12, 3.33, 10.29], [6.76, 6.03, 1.34], [1.1, 0.07, 6.86], [3.51, 6.27, 4.45], [9.47, 3.93, 7.84], [2.49, 0.19, 9.24], [5.84, 1.84, 3.04], [8.78, 1.55, 7.9], [0.2, 6.08, 4.44], [1.88, 4.31, 5.89], [4.81, 6.05, 9.46], [5.86, 3.61, 0.73], [9.31, 9.31, 8.3], [5.8, 8.43, 0.4], [1.02, 0.2, 3.8], [0.33, 2.6, 2.49], [0.22, 6.15, 6.77], [2.33, 5.24, 8.8], [3.95, 10.34, 3.73], [8.58, 1.48, 3.21], [7.43, 4.05, 3.29], [2.0, 4.54, 2.88], [6.92, 7.93, 8.4], [5.33, 1.54, 5.76], [4.98, 0.93, 0.04], [2.54, 1.31, 1.73], [2.62, 8.66, 2.7], [4.26, 8.6, 8.29], [9.5, 3.53, 5.32], [1.4, 8.01, 8.33], [3.07, 2.4, 4.16], [3.05, 8.77, 5.56], [3.73, 6.36, 7.14], [8.56, 7.79, 0.51], [7.73, 10.27, 9.75], [5.54, 3.14, 8.41], [0.24, 8.43, 5.73], [5.89, 8.14, 6.05], [7.59, 7.32, 3.27], [1.08, 2.41, 8.8], [0.93, 6.93, 1.61], [6.89, 9.96, 4.38], [7.21, 10.07, 7.14], [9.5, 5.28, 1.93], [7.0, 3.82, 6.75]], "O": [[5.19, 8.03, 3.49], [7.85, 1.86, 5.5], [4.24, 3.9, 6.04], [2.9, 1.91, 6.95], [1.16, 4.09, 0.5], [3.58, 6.34, 1.74], [2.89, 8.25, 0.13], [4.73, 4.3, 3.01]], "Si": [[8.23, 8.56, 9.35], [6.52, 8.26, 4.39], [6.19, 10.12, 0.28], [3.76, 8.62, 3.97], [8.89, 4.76, 9.18], [4.19, 8.0, 6.65], [4.55, 1.44, 4.16], [9.87, 6.69, 0.71], [0.68, 5.74, 2.86], [2.48, 0.01, 2.85], [5.41, 7.69, 9.24], [3.2, 1.15, 0.15], [0.96, 6.31, 8.33], [7.12, 0.63, 3.03], [7.06, 7.77, 1.5], [7.8, 5.64, 2.67], [2.72, 8.87, 9.03], [0.25, 4.79, 5.7], [10.11, 0.94, 2.63], [2.82, 2.95, 5.73], [5.98, 3.45, 2.45], [8.44, 2.88, 4.15], [2.03, 2.8, 2.77], [2.02, 3.69, 9.56], [1.85, 1.13, 7.95], [3.25, 5.43, 5.83], [0.29, 8.99, 7.4], [6.79, 0.57, 5.77], [1.4, 9.64, 5.32], [6.08, 5.19, 0.03], [10.13, 3.65, 1.23], [8.53, 2.95, 6.74], [3.53, 5.38, 3.05], [9.76, 2.53, 8.87], [5.5, 2.97, 6.68], [2.51, 7.54, 1.49], [5.06, 2.62, 9.95]]}}, "density": {"method": "The volume that VASP's r²SCAN+rVV10 gave after the learned potential's quench.", "known_error": "It was 4% from the measured density (root mean square) in 45 oxide glasses and dense films.", "g_per_cm3": 2.88}, "thermal_conductivity": {"method": "Calculated by the harmonic theory of Allen and Feldman, in r²SCAN+rVV10 without spin, by our plane-wave PAW DFT code. That relaxed the cell's atoms again at its volume, to 0.003 eV/Å, and found its force constants by perturbation theory, at 500 eV and Γ. They were interpolated to 4×4×4 wavevectors, with the long-ranged forces of the Born charges. A mode's diffusivity sums its couplings to the others by the heat flux, and we gave that sum's delta function a Gaussian's standard deviation of 1.9 meV, which is four spacings of the lower half of the modes. The modes have Bose–Einstein statistics, and the structure is frozen at every temperature. Anharmonicity, the long free paths of sound waves, any electrons' heat and a film's interfaces are left out.", "known_error": "It usually reads low, and it failed its check on films. For about 55 bulk oxide glasses at room temperature, it gave a median 0.8 of the measured value, and 0.65 to 1.1 for eight in ten. About a quarter of those were measured as diffusivities, which we multiplied by our own heat capacities. For 19 oxide and nitride films the median was 0.8 too, but that range was 0.5 to 1.6, and it predicted the changes between one laboratory's films no better than assuming none. In–Zn and In–Ga–Zn oxides read 0.45 to 0.75, and no oxide of Hf or Zr could be checked. Other temperatures are nearly unchecked, and the cold values can be much lower still, as Si₃N₄'s was at 100 K.", "cautions": ["Some of these results are doubtful; see the notes after them."], "at_300_k_w_per_m_k": 1.33, "along_x_y_and_z_at_300_k_w_per_m_k": [1.22, 1.39, 1.39], "by_temperature_w_per_m_k": {"100 K": 0.471, "150 K": 0.773, "200 K": 1.01, "250 K": 1.19, "300 K": 1.33, "400 K": 1.52, "500 K": 1.64, "600 K": 1.71}, "notes_on_the_results": {"cautions": ["In this cell, halving or doubling the Gaussian changes the value at 100 K by 16%."]}}, "dielectric_response": {"method": "Perturbation theory in r²SCAN+rVV10 by our DFT code, on a shifted 2×2×2 mesh, with the ions' part from the harmonic modes at Γ. One soft mode can dominate that part in a cell.", "known_error": "These weren't themselves checked against measurements. In 356 oxide cells both constants were a median 2% above those of a method in VASP, whose static constant erred by about 25% against measured oxides. That one was 1.6 to 1.8 times too high for five of nine films with much La or Zr, and only 0.4 to 0.6 of the four highest measured constants, those of Nb₂O₅, SrTa₂O₆, LaLuO₃ and a bismuth borate.", "electronic_dielectric_constant": 3.83, "static_dielectric_constant": 7.87, "mean_born_charges_e": {"B": 2.07, "N": -2.36, "O": -2.07, "Si": 3.31}}, "run_times": ["r²SCAN+rVV10 relaxation, perturbation theory with a field and Allen–Feldman sums in our DFT code (101 atoms): 322 s on 16 vCPUs (AMD EPYC)."]}